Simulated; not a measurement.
{"formula": "LaNiRuAs2", "space_group": "P4/nmm", "property": "Mössbauer parameters", "of": {"nucleus": "99Ru"}, "method": {"name": "r²SCAN", "program": "dft", "known_error": "In our tests its isomer shifts missed 11 measured ones by 0.06 mm/s on average, of a range of 1.9."}, "notes": ["The parameters are for atoms at rest. Velocities are for the γ ray of 89.4 keV. The coupling is eQVzz, for the excited level's tabulated quadrupole moment Q of +231 mb (Stone, IAEA, INDC(NDS)-0833, 2021).", "The isomer shift is against Ru metal, from the density at the nucleus by a straight line that is fitted to the measured shifts of 11 sites. Four of those are complex ions, which we calculated in salts of our own choice. We haven't compared this nucleus's calculated couplings with measured ones."], "structure": {"origin_choice": 2, "cell": {"a": 4.283, "c": 9.594}, "sites": [["La", "2c", 0.25, 0.25, 0.2576], ["Ni", "2c", 0.25, 0.25, 0.6116], ["Ru", "2a", 0.75, 0.25, 0], ["As", "2b", 0.75, 0.25, 0.5], ["As", "2c", 0.25, 0.25, 0.8674]], "relaxed_in": "r²SCAN", "starting_structure": "a guess, made by putting other elements into another crystal's structure, and relaxing or resizing it with learned potentials"}, "values": {"sites": {"Ru": {"isomer_shift_mm_per_s": -0.58, "quadrupole_coupling_mm_per_s": -0.04, "Vzz_1e21_V_per_m2": -0.48, "asymmetry": 0, "Vzz_axis": "along c"}}}, "ground_state": {"method": "r²SCAN", "program": "dft", "energy_above_hull_meV_per_atom": 0, "magnetic_order": "none"}, "notes_on_the_results": {"notes": ["By Löwdin's projections, Ru's d orbitals hold 7.49 electrons, and dxy + dx²−y² − (dxz + dyz)/2 − dz² is −0.23, with z along the axis of Vzz. These counts move charge from anions to cations, so they compare only between sites with like neighbours, and to about 0.03 electron. A positive imbalance makes Vzz more positive, but uneven p orbitals, which aren't counted, often outweigh it."]}, "run_times": {"this_property": ["r²SCAN single point with electric field gradients, 2 runs (10 atoms): 12 s (1,152 k-points) and 21 s (2,250 k-points) on 16 vCPUs (AMD EPYC).", "r²SCAN single point (10 atoms, 486 k-points): 36 s on 4 vCPUs (AMD EPYC).", "Together these used 11 vCPU-minutes."]}}